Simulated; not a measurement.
{"formula": "K3Tl2AcO6", "space_group": "C2/m", "property": "effective masses", "method": {"name": "r²SCAN without spin–orbit coupling or phonons, as the bare bands' conductivity masses, averaged over each edge's carriers at 300 K", "program": "The DFT code and BoltzTraP2 26.3.1"}, "notes": ["A carrier's mass is the harmonic mean over directions.", "The distance to the next band is the least at one k-point, among the states within 0.1 eV of the edge.", "Spin–orbit coupling on its heavy atoms can change the masses markedly.", "Coordinates of k are in the reciprocal axes of the conventional cell.", "The remaining notes are on the crystal's structure and ground state.", "The gap in r²SCAN is typically 20 to 30% too narrow, by our tests.", "With spin–orbit coupling a gap in r²SCAN is usually too narrow, so it needn't be nearer the real one than the gap without."], "caution": "Some of these results are doubtful; see the notes after them.", "values": {"electron_mass_mₑ": 0.38, "electron_masses_by_direction_mₑ": {"along b": 0.33, "at 24° from [101]": 0.34, "at 18° from [10−1]": 0.49}, "electron_density_of_states_mass_mₑ": 0.37, "effective_density_of_conduction_states_at_300_K_per_cm3": 5.6e+18, "conduction_bottom_at": "Γ", "distance_to_the_next_conduction_band_eV": 1.73, "hole_mass_mₑ": 3.8, "hole_masses_by_direction_mₑ": {"along b": 2.3, "at 5° from c": 3.4, "at 5° from the normal to the bc plane": 16}, "hole_density_of_states_mass_mₑ": 6.3, "effective_density_of_valence_states_at_300_K_per_cm3": 4e+20, "valence_top_at": "zone-boundary point k = (0.5, 0.5, 0)", "distance_to_the_next_valence_band_eV": 0.02}, "structure": {"cell": {"a": 16.159, "b": 3.617, "c": 7.43, "beta": 107.77}, "sites": [["K", "2a", 0, 0, 0], ["K", "4i", 0.3295, 0, 0.6776], ["Tl", "4i", 0.3298, 0, 0.1629], ["Ac", "2c", 0, 0, 0.5], ["O", "4i", 0.1628, 0, 0.62], ["O", "4i", 0.1811, 0, 0.0488], ["O", "4i", 0.4826, 0, 0.2593]], "relaxed_in": "r²SCAN", "starting_structure": "a calculated one from the Alexandria database"}, "ground_state": {"method": "r²SCAN", "program": "dft", "energy_above_hull_meV_per_atom": 45, "magnetic_order": "none"}, "notes_on_the_results": {"on_the_method": {"known_error": "We have no test on bands as narrow as its holes', whose masses depend strongly on the functional, and whose real carriers often hop as small polarons."}}, "run_times": {"this_property": ["r²SCAN single point with band energies, 5 runs (12 atoms, 60 k-points): from 9 s (bands at 86 k-points) to 32 s (bands at 320 k-points) on 16 vCPUs (Intel Xeon), summing to 1.9 min.", "r²SCAN single point with band energies (12 atoms, 60 k-points, bands at 1 k-point): 22 s on 4 vCPUs (Intel Xeon).", "BoltzTraP2, band interpolation and Boltzmann transport (12 atoms, 6 bands, 605 irreducible k-points): 7 s on 4 vCPUs (Intel Xeon).", "Together these used 33 vCPU-minutes."]}}